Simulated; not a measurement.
{"formula": "Ti2BiAs", "space_group": "P6_3/mmc", "property": "optical response and colour of a metal", "method": {"name": "r²SCAN", "program": "dft", "known_error": "In our tests on 21 metals, its reflectance near 633 nm missed the measured one by 4 percentage points in the median, but by 19 to 28 in copper, TiN and AuAl₂, and in an earlier test by 38 in VN."}, "notes": ["The spectrum is that of independent particles, without local fields or spin–orbit coupling. The free electrons' damping isn't calculated, but taken as 0.1 eV. The transitions between bands are smeared by 0.1 eV, and their lifetimes, which would smooth peaks and dips, are left out.", "A reflectance is a flat surface's at normal incidence, and the colour is that of its mirror reflection in daylight. They and ε are means over polarisations. The film is free-standing and has that mean ε, and the sunlight is AM1.5G. The sphere is far smaller than the wavelength, and a value for a range is a mean over photon energy. The dip is the lowest clear local minimum from 390 to 750 nm, and its place is only rough.", "The lowest plasmon is taken as the first energy at which ε₁ rises through zero with an ε₂ under 2, or under 5 if that zero is sharp. The strongest peak of energy loss can lie far higher. Over 8 eV ε₁ often grazes zero, so the plasmon can be many eV wide, and another zero could have counted. Its energy hasn't been tested against measurement."], "structure": {"cell": {"a": 3.785, "c": 12.843}, "sites": [["Ti", "4f", "1/3", "2/3", 0.6014], ["Bi", "2c", "1/3", "2/3", 0.25], ["As", "2a", 0, 0, 0]], "relaxed_in": "r²SCAN", "starting_structure": "a calculated one from the Alexandria database"}, "values": {"unscreened_plasma_energy_of_free_electrons_eV": 2.16, "polarisation_of_plasmon_and_onset": "none, as they are those of the mean ε", "lowest_plasmon_eV": 17.92, "interband_onset_eV": null, "reflectance_percent": {"450 nm": 53, "550 nm": 49, "633 nm": 45, "650 nm": 45}, "permittivity_at_633_nm": {"ε1": 9.7, "ε2": 15}, "dip_in_reflectance": {"wavelength_nm": 650, "reflectance_percent": 45}, "interband_ε2": {"0.5 eV": 57, "0.75 eV": 44, "1 eV": 33, "1.25 eV": 25, "1.5 eV": 20, "2 eV": 16, "3 eV": 17, "5 eV": 9.6}, "colour_CIELAB": {"L*": 75, "a*": -3, "b*": -4, "C*": 5}, "sunlight_absorbed_by_an_opaque_piece_percent": 47, "daylight_through_a_10_nm_film_percent": 22, "width_of_hyperbolic_range_eV": 0.0, "absorption_of_a_small_sphere_in_water_um2_per_um3": {"400 to 700 nm": 11, "700 to 1350 nm": 5.6}, "mean_interband_ε2_from_800_to_2500_nm": 34}, "ground_state": {"method": "r²SCAN", "program": "dft", "energy_above_hull_meV_per_atom": 29, "magnetic_order": "none"}, "notes_on_the_results": {"notes": ["The free electrons' plasma energy is 2.16 eV (2.2 across c and 2.1 along c). The mean ε₁ first rises through zero at 0.25 eV, but with an ε₂ of 108 that is too damped to count as a plasmon. The lowest zero that is sharp, or has little loss, is the plasmon at 17.92 eV.", "Up to 8 eV, the mean ε₂ of the transitions between bands has a local peak of 24 at 2.5 eV. It is already over 1 at 0.3 eV, the lowest energy that is looked at, so no onset is given. A clear window, in which it stays under 1 just above the plasmon, is looked for only where the plasmon lies under 5 eV.", "The absorption of a small sphere of it in water has no strong, clear peak between 0.5 and 5 eV, but rises to 55 μm² per μm³ by 5 eV. The sphere's plasmon needs ε₁ near −3.5 and a small ε₂.", "From 2.65 eV to 3.54 eV, ε₁ is negative for one polarisation and positive for another, and that is the widest of several such stretches. But to count as hyperbolic it has to be larger in size than ε₂ in both, and no such range is 0.05 eV wide. Within that stretch it comes nearest at 3.33 eV, where ε is −3.1 + 16i across c and 3.4 + 18i along c."]}, "run_times": {"this_property": ["r²SCAN single point with independent-particle optics (8 atoms, 576 k-points, 123 bands, k·p interpolation between the k-points): 86 s on 4 vCPUs (AMD EPYC)."]}}